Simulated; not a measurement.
{"formula": "Ca2PbNpO6", "space_group": "R3", "property": "Mössbauer parameters", "of": {"nucleus": "237Np"}, "method": {"name": "r²SCAN", "program": "dft", "known_error": "In our tests its isomer shifts missed 6 measured ones by 6 mm/s on average, of a range of 92."}, "notes": ["The parameters are for atoms at rest. They are calculated with harder PAW data than usual. Velocities are for the γ ray of 59.54 keV. They are calculated without the U, on the structure and in the magnetic order that r²SCAN+U gave. The coupling is eQVzz, for the ground level's tabulated quadrupole moment Q of +3886 mb (Stone, IAEA, INDC(NDS)-0833, 2021).", "The isomer shift is against NpAl₂, from the density at the nucleus by a straight line that is fitted to the measured shifts of 6 sites. So few sites, of which only one is in a metal, make the known error itself unsure. The one of Np(VI) was missed by 16 mm/s when it was left out of the fit. We haven't compared this nucleus's calculated couplings with measured ones.", "Spin–orbit coupling is left out, which can move the gradients at and beside Pb and Np. In our tests it moved some heavy elements' by next to nothing, and Bi's in Bi₂Se₃ by over half.", "The gradients are those of the magnetic state, whose order, uneven filling of the orbitals or slight distortion can give a site a gradient or an asymmetry that the structure's symmetry forbids.", "The line was fitted to shifts from −57 to +35 mm/s, so one outside that range may be further off.", "The remaining notes are on the crystal's structure and ground state.", "The ground state's moments on neptunium are the spins alone, without the orbital moments that spin–orbit coupling brings. The real moments on neptunium, and their order, may be quite different, or they may vanish.", "With spin–orbit coupling a gap in r²SCAN+U is usually too narrow, so it needn't be nearer the real one than the gap without.", "r²SCAN+U can choose the wrong magnetic order, or give one to a crystal that really has none."], "caution": "The crystal's structure or ground state is in some doubt; see the notes after the results.", "values": {"sites": {"Np": {"isomer_shift_mm_per_s": -60, "quadrupole_coupling_mm_per_s": null}}}, "structure": {"cell": {"a": 5.889, "c": 15.576}, "sites": [["Ca", "3a", 0, 0, 0], ["Ca", "3a", 0, 0, 0.4852], ["Pb", "3a", 0, 0, 0.2144], ["Np", "3a", 0, 0, 0.6948], ["O", "9b", 0.0098, 0.7326, 0.6094], ["O", "9b", 0.0155, 0.3726, 0.4271]], "relaxed_in": "r²SCAN+U (U = 1 eV on Np)", "starting_structure": "a calculated one from the Alexandria database"}, "ground_state": {"method": "r²SCAN+U", "program": "dft", "energy_above_hull_meV_per_atom": 65, "magnetic_order": "antiferromagnetic"}, "notes_on_the_results": {"notes": ["At Np the calculation gives a quadrupole coupling eQVzz of +16.50 mm/s, from Vzz = +8.43 along c and η = 0.00, with Vzz in 10²¹ V/m².", "No quadrupole coupling is given as a value, since the f shell may be partly filled, and this calculation can't be relied on for which of its orbitals are filled.", "No hyperfine field is given, since at Np it usually comes mostly from the 5f electrons' orbital moment, which needs spin–orbit coupling.", "The remaining notes are on the crystal's structure and ground state.", "The electrons with a U may settle in several states, and this is the lowest that a search found in this cell."]}, "run_times": {"this_property": ["r²SCAN single point, 2 runs (20 atoms, spin-polarised): 31 s (32 k-points) and 62 s (140 k-points) on 16 vCPUs.", "r²SCAN single point with electric field gradients (20 atoms, 140 k-points, spin-polarised, 800 eV cutoff): 14 min on 16 vCPUs (Intel Xeon).", "Together these used 4.3 vCPU-hours."]}}